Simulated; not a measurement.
{"formula": "BiNiO(AsO4)", "space_group": "P-1", "property": "magnetic ground state among collinear orders", "method": {"name": "r²SCAN+U (U = 2.4 eV on Ni)", "program": "dft", "known_error": "On oxides and halides with a U in our tests, it told rightly whether a magnet has a net moment or is an antiferromagnet in 158 of 184, missed measured ordered moments by 0.3 μB on average, and gave an order to 10 of 11 that really have none."}, "notes": ["The moments are spins alone, and a site's is that within a sphere whose radius is about 0.4 of its atom's shortest bond.", "A label such as O3 counts that element's sites, in the structure's order.", "The values with spin–orbit coupling rest on a further run, with no atom moved and the spins started along c. All the others leave it out.", "In our tests on oxides of divalent Mn or Ni, the gap in r²SCAN with a U was mostly too narrow, by up to 1.8 eV.", "With spin–orbit coupling a gap in r²SCAN+U is usually too narrow, so it needn't be nearer the real one than the gap without."], "caution": "Some of these results are doubtful; see the notes after them.", "values": {"magnetic_order": "antiferromagnetic", "kind_of_order_is_decided_in_this_method": true, "net_moment_μB_per_formula_unit": 0.0, "site_moments_μB": {"Ni": [1.71, -1.71], "O3": [0.07, -0.07]}, "with_spin_orbit": {"sizes_of_spin_moments_μB": {"Ni": 1.71}}, "without_it_on_the_same_k_points": {"sizes_of_spin_moments_μB": {"Ni": 1.71}}, "list_of_orders": [{"order": "the ground state's order (spins opposed in none of the Ni–Ni pairs at 3.19 Å, none at 4.91 Å, half at 5.00 Å and all at 5.25 Å)", "energy_meV_per_magnetic_atom": -4.0}, {"order": "spins opposed in all of the Ni–Ni pairs at 3.19 Å, none at 4.91 Å, half at 5.00 Å and none at 5.25 Å", "energy_meV_per_magnetic_atom": -3.7}, {"order": "spins opposed in all of the Ni–Ni pairs at 3.19 Å, none at 4.91 Å, half at 5.00 Å and all at 5.25 Å", "energy_meV_per_magnetic_atom": -3.0}, {"order": "spins opposed in none of the Ni–Ni pairs at 3.19 Å, all at 4.91 Å, none at 5.00 Å and all at 5.25 Å", "energy_meV_per_magnetic_atom": -2.9}, {"order": "parallel spins", "energy_meV_per_magnetic_atom": 0}]}, "structure": {"cell": {"a": 5.249, "b": 6.73, "c": 6.842, "alpha": 111.31, "beta": 107.18, "gamma": 95.77}, "sites": [["Bi", "2i", 0.0948, 0.2656, 0.0345], ["Ni", "2i", 0.3323, 0.8647, 0.7379], ["As", "2i", 0.3419, 0.3127, 0.6109], ["O", "2i", 0.0826, 0.2754, 0.3745], ["O", "2i", 0.2326, 0.1515, 0.7255], ["O", "2i", 0.2691, -0.0013, 0.0475], ["O", "2i", 0.3675, 0.7383, 0.4299], ["O", "2i", 0.4159, 0.5817, 0.7967]], "relaxed_in": "r²SCAN+U (U = 2.4 eV on Ni)", "starting_structure": "a measured one from the Crystallography Open Database"}, "ground_state": {"method": "r²SCAN+U", "program": "dft", "energy_above_hull_meV_per_atom": 0}, "notes_on_the_results": {"notes": ["By their coarse meshes of k-points, the list's energies can be several meV off.", "Spins are parallel out to 4.91 Å, and opposed in half of the Ni–Ni pairs at 5.00 Å and in all at 5.25 Å. The spins form alternating (1 −1 0) layers, 4.3 Å apart.", "This is the lowest state found from 17 collinear starts. The list's distances and energies, per Ni, are from rougher runs with fewer k-points, on the structure relaxed from parallel spins. With the full k-points, and relaxed only where that promised a gain, this state lies 3.9 meV per Ni below parallel spins. The list leaves out further states, from −2.8 up.", "The ground state's band edges weren't searched for again with spin–orbit coupling, so its gap with that may be too wide."]}}